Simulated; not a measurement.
{"formula": "AuSeCl7", "space_group": "P2_1/c", "property": "electric field gradients and quadrupole couplings", "method": {"name": "r²SCAN+rVV10", "program": "dft", "known_error": "These runs use's own PAW data, which differ from the ground state's."}, "notes": ["The gradients are for atoms at rest. Vzz is the tensor's principal value of largest size. A coupling is the size of eQVzz/h, for the isotope's tabulated quadrupole moment Q (Stone, IAEA, INDC(NDS)-0833, 2021). A site's number counts its element's sites in the structure's order.", "Spin–orbit coupling is left out, which can move the gradients at and beside Au. In our tests it moved some heavy elements' by next to nothing, and Bi's in Bi₂Se₃ by over half."], "caution": "Some of these results are doubtful; see the notes after them.", "values": {"sites": {"Au": {"Vzz_1e21_V_per_m2": -2.4, "asymmetry": 0.9, "Vzz_axis": "towards a neighbouring Cl", "isotope": "197Au", "quadrupole_coupling_size_MHz": 31.7, "highest_NQR_line_MHz": 17.9}, "Se": {"Vzz_1e21_V_per_m2": -17.2, "asymmetry": 0.12}, "Cl1": {"Vzz_1e21_V_per_m2": 26.0, "asymmetry": 0.47, "isotope": "35Cl", "quadrupole_coupling_size_MHz": 51.4, "highest_NQR_line_MHz": 26.6}, "Cl2": {"Vzz_1e21_V_per_m2": 34.8, "asymmetry": 0.06, "isotope": "35Cl", "quadrupole_coupling_size_MHz": 68.8, "highest_NQR_line_MHz": 34.4}, "Cl3": {"Vzz_1e21_V_per_m2": 23.3, "asymmetry": 0.38, "isotope": "35Cl", "quadrupole_coupling_size_MHz": 46.0, "highest_NQR_line_MHz": 23.5}, "Cl4": {"Vzz_1e21_V_per_m2": 33.4, "asymmetry": 0.12, "isotope": "35Cl", "quadrupole_coupling_size_MHz": 66.0, "highest_NQR_line_MHz": 33.1}, "Cl5": {"Vzz_1e21_V_per_m2": 34.6, "asymmetry": 0.01, "isotope": "35Cl", "quadrupole_coupling_size_MHz": 68.3, "highest_NQR_line_MHz": 34.2}, "Cl6": {"Vzz_1e21_V_per_m2": 26.2, "asymmetry": 0.4, "isotope": "35Cl", "quadrupole_coupling_size_MHz": 51.7, "highest_NQR_line_MHz": 26.5}, "Cl7": {"Vzz_1e21_V_per_m2": 35.3, "asymmetry": 0.04, "isotope": "35Cl", "quadrupole_coupling_size_MHz": 69.8, "highest_NQR_line_MHz": 34.9}}}, "structure": {"cell": {"a": 8.317, "b": 9.969, "c": 12.173, "beta": 108.53}, "sites": [["Au", "4e", 0.2225, 0.0799, 0.0538], ["Se", "4e", 0.243, 0.7053, 0.9971], ["Cl", "4e", 0.0634, 0.248, 0.4465], ["Cl", "4e", 0.1069, 0.5887, 0.8458], ["Cl", "4e", 0.18, 0.5402, 0.3831], ["Cl", "4e", 0.2701, 0.2014, 0.2198], ["Cl", "4e", 0.2849, 0.552, 0.1303], ["Cl", "4e", 0.3854, 0.5905, 0.6605], ["Cl", "4e", 0.4901, 0.692, 0.9705]], "relaxed_in": "r²SCAN+rVV10", "starting_structure": "a measured one from the Crystallography Open Database"}, "ground_state": {"method": "r²SCAN+rVV10", "program": "dft", "energy_above_hull_meV_per_atom": 0, "magnetic_order": "none"}, "notes_on_the_results": {"notes": ["By Löwdin's projections in the DFT code, Au's d orbitals hold 9.23 electrons, and dxy + dx²−y² − (dxz + dyz)/2 − dz² is +0.29, with z along the axis of Vzz. These counts move charge from anions to cations, so they compare only between sites with like neighbours, and to about 0.03 electron. A positive imbalance makes Vzz more positive, but uneven p orbitals, which aren't counted, often outweigh it.", "The gradient at Au is less sure than the known error says. Those of linear gold(I) were 11 to 38% too small, and those of square-planar gold(III) up to 1.9 mm/s off, most of all where the measured one is near zero.", "Where the asymmetry is near 1, Vzz's sign and axis say little.", "The remaining notes are on the crystal's structure and ground state.", "Learned potentials relaxed some other structures of this formula and put them higher, and DFT didn't calculate them, so one may still be lower.", "In our tests on crystals of molecules, so narrow a gap in r²SCAN+rVV10 was typically 25 to 40% narrower than HSE06's."]}, "run_times": {"this_property": ["r²SCAN+rVV10 single point with electric field gradients (36 atoms, 54 k-points): 2.0 min on 4 vCPUs (Intel Xeon).", "r²SCAN+rVV10 single point (36 atoms, 54 k-points): 60 s on 16 vCPUs (Intel Xeon).", "Together these used 24 vCPU-minutes."]}}